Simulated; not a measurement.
{"formula": "Sn4As6P", "space_group": "Cc", "property": "Bader charges", "method": {"name": "r²SCAN+rVV10, with Bader's analysis of the density", "program": "our DFT code", "known_error": "In our tests on over 100 crystals, our DFT code's and VASP's mean charges of an element differed by 0.01 e in the median, and by about 0.3 e at most, in perchlorates, where our DFT code's match a calculation with all the electrons."}, "notes": ["Sites are numbered by element in the order of the structure's list, and are given only where an element's atoms differ by 0.05 e or more.", "A Bader charge is not an oxidation state: in a salt it's usually smaller, and in an alloy it also counts how the atoms share the space.", "Our own script averages the atoms' charges, and gives any maximum of the density on a bond between two like atoms of a non-metal or metalloid to those atoms.", "Electrons between the atoms, as in an electride, count as an atom's unless the density has a maximum there.", "The values leave out spin–orbit coupling."], "structure": {"cell": {"a": 13.656, "b": 7.16, "c": 12.943, "beta": 114.2}, "sites": [["Sn", "4a", 0, 0.0687, 0], ["Sn", "4a", 0.1257, 0.2564, 0.3317], ["Sn", "4a", 0.3077, 0.4094, 0.6986], ["Sn", "4a", 0.3246, 0.1246, 0.0078], ["As", "4a", 0.1037, 0.4936, 0.6718], ["As", "4a", 0.1352, 0.2894, 0.9529], ["As", "4a", 0.1568, 0.0138, 0.703], ["As", "4a", 0.3208, 0.2567, 0.5111], ["As", "4a", 0.3859, 0.2307, 0.2238], ["As", "4a", 0.4476, 0.2377, 0.8896], ["P", "4a", 0.0678, 0.2405, 0.761]], "relaxed_in": "r²SCAN+rVV10", "starting_structure": "a calculated one from the Alexandria database"}, "values": {"mean_charges_e": {"Sn": 0.66, "As": -0.41, "P": -0.22}, "charges_of_unlike_sites_e": {"Sn1": 0.68, "Sn2": 0.63, "Sn3": 0.7, "Sn4": 0.64, "As1": -0.31, "As2": -0.34, "As3": -0.38, "As4": -0.59, "As5": -0.34, "As6": -0.47}, "mean_basin_volumes_Å3": {"Sn": 25.3, "As": 28.1, "P": 18.7}}, "ground_state": {"method": "r²SCAN+rVV10", "program": "our DFT code", "energy_above_hull_meV_per_atom": 109, "magnetic_order": "none"}, "run_times": {"this_property": ["Our DFT code, r²SCAN+rVV10 single point with Bader charges (22 atoms, 192 k-points): 81 s on 16 vCPUs (AMD EPYC)."]}}